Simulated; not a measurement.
{"formula": "SnBS3", "space_group": "P2_1/c", "property": "electronic permittivity and Born charges", "method": {"name": "HSE06 perturbation theory, with the ions held, on the structure from r²SCAN+rVV10", "program": "dft", "known_error": "In our tests of HSE06 on 19 crystals without moments, the electronic permittivity was typically 2% from the measured one, and at worst 35% too low."}, "notes": ["The indices and the reflectance, at normal incidence, hold well below the gap and above the vibrations, and the polarisability is by Clausius and Mossotti's relation. A single permittivity is a mean over directions, and the single index and the reflectance follow from the mean electronic permittivity. The principal indices are listed lowest first, and the birefringence is their spread.", "Tensors have x along a and y in the plane of a and b, and a Born tensor is that of the atom at its site's listed position, with a row for each direction of the field. An element's sites are numbered in the structure's order.", "The structure's stability wasn't tested in HSE06.", "The values leave out spin–orbit coupling.", "The remaining notes are on the crystal's structure and ground state.", "The gap in r²SCAN+rVV10 is typically 20 to 30% too narrow, by our tests."], "caution": "Some of these results are doubtful; see the notes after them.", "values": {"electronic_permittivity": 6.8, "refractive_index": 2.61, "principal_refractive_indices": [2.35, 2.657, 2.794], "birefringence": 0.444, "reflectance_below_the_gap": 0.199, "electronic_polarisability_Å3_per_formula_unit": 16.5, "electronic_permittivity_tensor": [[6.41, 0, 0.76], [0, 7.81, 0], [0.76, 0, 6.17]], "born_charges_e": [{"site": "Sn", "mean": 3.25, "tensor": [[3.35, 0.14, 0.41], [0.95, 3.65, -0.23], [0.53, 0.05, 2.76]]}, {"site": "B", "mean": 1.4, "tensor": [[0.79, 0, 0.87], [0.33, 1.57, 0.12], [0.47, 0.12, 1.84]]}, {"site": "S1", "mean": -2.23, "tensor": [[-2.23, 0.58, -0.2], [0.64, -2.88, -0.4], [-0.67, -0.02, -1.57]]}, {"site": "S2", "mean": -0.82, "tensor": [[-0.41, -0.27, -0.4], [-0.58, -0.65, 0.38], [-0.08, 0.11, -1.39]]}, {"site": "S3", "mean": -1.61, "tensor": [[-1.5, -0.15, -0.68], [-0.32, -1.69, -0.13], [-0.25, -0.04, -1.63]]}]}, "structure": {"cell": {"a": 7.852, "b": 6.329, "c": 10.783, "beta": 128.55}, "sites": [["Sn", "4e", 0.1361, 0.2428, 0.2015], ["B", "4e", 0.41, 0.6543, 0.4139], ["S", "4e", 0.1252, 0.6773, 0.219], ["S", "4e", 0.4109, 0.0982, 0.5186], ["S", "4e", 0.4252, 0.5637, 0.5926]], "relaxed_in": "r²SCAN+rVV10", "starting_structure": "a calculated one from the Alexandria database"}, "ground_state": {"method": "r²SCAN+rVV10", "program": "dft", "energy_above_hull_meV_per_atom": 114, "magnetic_order": "none"}, "notes_on_the_results": {"notes": ["Those differ slightly, which adds to the error of any difference between the runs, and can by itself fail a check.", "The field's first k-mesh was too coarse, so HSE06's response is from a finer one.", "Light that passes straight through the layers has indices of 2.656 and 2.794, which differ by 0.138."]}, "run_times": {"this_property": ["HSE06 single point (20 atoms, 12 k-points): 23 s on 16 vCPUs (Intel Xeon).", "HSE06 DFPT permittivity and Born charges with their ground state (20 atoms, 12 k-points): 11 min on 32 vCPUs (Intel Xeon).", "r²SCAN DFPT permittivity and Born charges with their ground state (20 atoms, 12 k-points): 69 s on 16 vCPUs (Intel Xeon).", "r²SCAN DFPT permittivity and Born charges with their ground state (20 atoms, 48 k-points, further k-points of its own for the field's response): 49 s on 16 vCPUs (Intel Xeon).", "HSE06 DFPT permittivity and Born charges with their ground state (20 atoms, 48 k-points, further k-points of its own for the field's response): 2.7 min on 32 vCPUs (Intel Xeon).", "Together these used 7.8 vCPU-hours."]}}